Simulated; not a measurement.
{"formula": "CaMg3(CO3)4", "space_group": "R32", "property": "point defect", "of": {"defect": "interstitial H"}, "method": {"name": "DD-RSH-CAM supercell at one k-point, with the atoms held where r²SCAN left them after a search in PBEsol, and corrected for its size", "program": "VASP 6.6.1, with our DFT code for the band gap and the permittivities, and pydefect 0.10.1 for the correction", "known_error": "Hydrogen's levels were 0.13 eV from measured ones on average in eight semiconductors, though in wide gaps it came out deep where a shallow state is also seen."}, "notes": ["Charges from +1 to −1 were calculated, in a supercell of 80 atoms whose images lie 9.5 Å apart. There, at one mean-value k-point, away from Γ, VASP relaxed eleven defect structures with PBEsol, and then, with r²SCAN, the best at each charge that the defect held. A relaxation stops, often at its first step in the second functional, once it is predicted to gain under 4 meV more in the first or 8 meV in the second, and that gain is counted. One that runs out of steps may have up to 50 meV left. The size correction (after Kumagai and Oba) uses a static permittivity of 7.8 to 8.5 by axis.", "Only its likeliest places were calculated, so a lower one may have been missed. Only the nearest neighbours are listed, so longer bonds may be left out.", "In our tests on nine oxides of Zn, Cd or main-group metals, DD-RSH-CAM's gap was always wider than the measured one, by 0.7 eV on average. So this gap may be too wide, and levels may lie nearer one edge or both than is given.", "The remaining notes are on the crystal's structure and ground state.", "The gap in r²SCAN is typically 20 to 30% too narrow, by our tests."], "caution": "Some of these results are doubtful; see the notes after them.", "values": {"host_band_gap_eV": 10.15, "stable_charges": [1, -1], "transition_levels": [{"charges": "+1/-1", "above_valence_band_eV": 5.76, "below_conduction_band_eV": 4.38}]}, "structure": {"cell": {"a": 9.507, "c": 7.773}, "sites": [["Ca", "3a", 0, 0, 0], ["Mg", "9d", 0.5438, 0, 0], ["C", "3b", 0, 0, 0.5], ["C", "9e", 0.4553, 0, 0.5], ["O", "9e", 0.5909, 0, 0.5], ["O", "9e", 0.8649, 0, 0.5], ["O", "18f", 0.0106, 0.2088, 0.1826]], "relaxed_in": "r²SCAN", "starting_structure": "a measured one from the Crystallography Open Database"}, "ground_state": {"method": "r²SCAN", "program": "our DFT code", "energy_above_hull_meV_per_atom": 5, "magnetic_order": "none"}, "notes_on_the_results": {"notes": ["VASP then ran DD-RSH-CAM on three of the defect's structures and on the perfect cell, with the atoms held. Those are the states that were stable in r²SCAN or might become so, and the hybrid hasn't tested any other charge. The valence-band top is the perfect cell's highest level, moved by r²SCAN's step from its k-point to the true top, and the gap of 10.1 eV is DD-RSH-CAM's by our DFT code. DD-RSH-CAM's share of exact exchange falls from 100% at short range to 38% at long range, which is the inverse of the crystal's electronic permittivity, and is half way between at 0.3 Å.", "As the Fermi level rises through the gap, the defect's charge goes from +1 to −1. (+1/−1) lies 5.76 eV above the valence-band top and 4.38 eV below the conduction-band bottom. It takes more than one electron at once (negative U), and there the charge 0 lies 1.10 eV higher.", "Counting from the valence-band top, the study from r²SCAN's energies, in HSE06's gap of 7.0 eV, has (+1/−1) at 3.68 eV. That puts (+1/−1) 3.35 eV below HSE06's conduction-band bottom.", "At a charge of +1, it has 1 O at 1.08 Å. At a charge of −1, it has 1 C at 1.10 Å.", "At a charge of −1, DD-RSH-CAM leaves a force of 0.9 eV/Å, net of any in the perfect cell, on an atom, so that state might gain up to some tenths of an eV by relaxing."]}, "run_times": {"this_property": ["Our DFT code, r²SCAN DFPT permittivity and Born charges with their ground state (20 atoms, 54 k-points, further k-points of its own for the field's response): 8 s on 16 vCPUs (AMD EPYC).", "Our DFT code, RPA@r²SCAN dielectric matrix at one q-point with its ground state (20 atoms, 4 k-points, 846 empty bands, 150 eV screening cutoff): 14 s on 16 vCPUs (AMD EPYC).", "Our DFT code, DD-RSH-CAM single point (20 atoms, 3×3×3 k-mesh): 13 s on 16 vCPUs (AMD EPYC).", "Our DFT code, DD-RSH-CAM's screened stand-in single point with band energies (20 atoms, 3×3×3 k-mesh, bands at 4 k-points): 44 s on 16 vCPUs (AMD EPYC).", "Our DFT code, r²SCAN single point (20 atoms, 54 k-points): 12 s on 4 vCPUs (AMD EPYC).", "Our DFT code, HSE06 single point with band energies (20 atoms, 3×3×3 k-mesh, bands at 4 k-points): 36 s on 16 vCPUs (AMD EPYC).", "Our DFT code, r²SCAN single point with band energies (20 atoms, 100 k-points, bands at 4 k-points): 14 s on 4 vCPUs (AMD EPYC).", "Our DFT code, r²SCAN DFPT Γ-point phonons, permittivity and Born charges with their ground state (20 atoms, 54 k-points, further k-points of its own for the field's response): 31 s on 16 vCPUs (AMD EPYC).", "pydefect, finite-size charge corrections, 13 runs: 2 to 3 s each on 4 vCPUs, summing to 28 s.", "Its runs, timed or not, include those on the perfect crystal, and the semilocal search for the defect's structures."]}}